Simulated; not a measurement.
{"formula": "CuInSe2", "space_group": "I-42d", "property": "each d shell's own U and V, and the gap and moments with them", "method": {"name": "linear response for U and V, starting from the crystal as relaxed in r²SCAN", "program": "dft", "settings": {"element": "Cu"}, "run_in": "PBEsol+U+V", "as_run": ["Linear response in the DFT code, in PBEsol, gives this crystal no U. Cu has a full d shell, with every orbital at least 97% filled, and a full shell barely responds to a shift of its levels, so that a U from it would mean nothing."], "in_general": "U, the repulsion within a d shell, and V, that with the ligands' p shells, come from their occupations' response to shifted levels, self-consistently in PBEsol, on the ground state's structure and magnetic order. A U belongs to its functional and orbitals, here the 2+ ions'. Gaps missed measured ones by 0.7 eV on average. A 3d oxide's valence top can be falsely O p, as in LiCoO₂. The DFT code calculates the states, their responses and each U and V. Our own scripts take means, gaps and orbitals' shares from its outputs, and the middle of any V that it gives only as a range."}, "values": {"mean_U_by_linear_response_in_eV": null, "mean_V_to_the_ligands_by_linear_response_in_eV": null, "band_gap_by_PBEsol+U+V_in_eV": null, "largest_moment_of_an_atom_by_PBEsol+U+V_in_μB": null, "d_share_of_the_valence-band_top_by_PBEsol+U+V_in_%": null}, "structure": {"cell": {"a": 5.803, "c": 11.672}, "sites": [["Cu", "4a", 0, 0, 0], ["In", "4b", 0, 0, 0.5], ["Se", "8d", 0.2203, 0.25, 0.125]], "relaxed_in": "r²SCAN", "starting_structure": "a measured one from the Crystallography Open Database"}, "notes_on_the_results": {"notes": ["Linear response in the DFT code, in PBEsol, gives this crystal no U. Cu has a full d shell, with every orbital at least 97% filled, and a full shell barely responds to a shift of its levels, so that a U from it would mean nothing."]}, "run_times": {"this_calculation": ["PBEsol+U+V ground state (8 atoms, 3×3×3 k-mesh): 2 s on 16 vCPUs (Intel Xeon)."]}}